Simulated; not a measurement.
{"material": "amorphous SiO₂/largely crystalline HfO₂ with an oxide layer of 75% W and 25% Sr", "family": "dipole layers between amorphous silica and largely crystalline hafnia", "design": {"dopant": "W", "codopant": "Sr", "share": 25}, "added_cations_1e14_per_cm2": {"Sr": 1.81, "W": 5.44}, "method": "Learned potentials made this structure. NEP89 quenched the two films, and PET-MAD relaxed them, and then, with every mass set to 25 u, melted the middle of the stack at 5000 K, held it at 3200 K for 4.5 ps, cooled it to 1400 K in 9 ps and then to 100 K, and relaxed it. r²SCAN at 500 eV (PAW, Γ point, dipole correction) then relaxed it for up to 12 steps, towards 0.12 eV/Å. Atoms tagged 0 stayed where the potentials put them, and those tagged 2 moved as one body. The undoped stacks' and crystalline oxides' values were calculated beforehand in the DFT code, with the same PAW files. A threshold shift is the vacuum step of a blank, which is the same stack with a layer of HfO₂, less this stack's.", "check_against_measurements": "This method missed its check: for six elements, differences between mean shifts were 0.32 V off, where 0.25 was allowed and predicting no change gives 0.44. That supports a large change's direction, and not its size. The other quantities are unchecked. Measured with Sr alone, in other stacks: the most negative of five caps of unknown dose (Kirsch et al., Applied Physics Letters, 2008), whose shifts were 0.25 to 0.6 V in size (Sivasubramani et al., VLSI Symposium 2007). No measured shift was compared for W.", "limits": "There is no silicon channel, gate metal or fixed charge, and the layer was put at the interface by hand. The potentials have no explicit long-range electrostatics. PET-MAD's energies favour large dipoles more than r²SCAN's do, so it probably exaggerates differences between layers. The slab's free faces can set its gap. The melt's height is fixed by an assumed volume for each oxide, which the added thickness mostly repeats.", "note": "This is one small glass. Its step scatters from glass to glass by 0.6 to 1.2 V, depending on the layer, so only the mean of many is a prediction. A state's shares are as the DFT code divides it among the atoms, and another division would give other shares.", "zero_of_the_shifts": "The blank only adds HfO₂ to HfO₂, which should shift nothing, yet its vacuum step lies 0.26 ± 0.05 V from that of the stack with no layer, for an unknown cause. So the zero of these shifts is unsure by about that much, and those from the blank were mostly more negative than the measured ones.", "threshold_shift_of_all_cells_V": {"mean": -0.501, "standard_error": 0.077, "cells": 128, "mean_from_the_stack_with_no_layer": -0.236}, "r2SCAN": {"vacuum_step_hafnia_less_silica_eV": -1.089, "slab_gap_eV": 3.135, "highest_filled_state_shares": {"Si": 0.0, "O": 0.95, "Hf": 0.05, "W": 0.0, "Sr": 0.0}, "lowest_empty_state_shares": {"Si": 0.0, "O": 0.4, "Hf": 0.02, "W": 0.58, "Sr": 0.01}, "threshold_shift_V": -0.315, "largest_force_left_eV_per_angstrom": 0.201, "dopants": {"Sr": {"effective_coordination_number": 4.75, "oxygen_bond_angstrom": 2.517, "share_of_its_oxygens_on_Si": 0.1, "share_of_its_oxygens_on_Hf": 0.3}, "W": {"effective_coordination_number": 4.11, "oxygen_bond_angstrom": 1.809, "share_of_its_oxygens_on_Si": 0.04, "share_of_its_oxygens_on_Hf": 0.58}}, "Si_O_Si_bridges": 47, "oxygens_on_one_Si": 2, "O_O_bonds": 0}, "structure_from_the_learned_potentials": {"cell_angstrom": [10.5, 10.5, 30.0], "elements": "Si O Si O O Si Si O Si O O O O Si O Si O O O O Si O Si O O Si Si Si O O O O Si O O Si O O O Si O O O Si O Si O O O O O O O Si Si O O O O O O O Si Si Si O Si O O Si O O O Hf O O O Hf Hf O Hf O O O O O O O O O O Hf O O O Hf O O O Hf O O O O O Hf O O O Hf O Hf O Hf Hf O Hf O O O O O Hf Hf O Hf Hf O O O Hf O Hf Hf O O Hf O O O Hf O Hf Hf O O W O O W O O O O O O Sr O W W O O W Sr O O O O O O O W", "tags": "0000110001101111111110100001111010101101010011010100110011100000000011001221112122121221222111111121221122212212212212111222111122122112212221111111111111111111111111111111", "positions_angstrom": [[4.75, 7.036, 8.517], [2.42, 5.132, 5.772], [0.911, 1.338, 6.036], [9.968, 1.146, 5.267], [8.475, 2.444, 11.202], [7.429, 5.749, 9.187], [4.015, 5.354, 6.149], [6.361, 6.863, 8.727], [9.177, 10.267, 5.7], [10.143, 8.474, 9.542], [8.525, 10.19, 11.349], [8.077, 5.046, 7.87], [2.995, 5.29, 12.092], [4.483, 1.014, 11.097], [7.462, 5.683, 12.528], [9.953, 9.758, 10.552], [3.002, 4.102, 9.999], [0.84, 0.722, 17.081], [4.615, 1.088, 9.474], [2.14, 8.72, 9.448], [1.55, 4.514, 9.34], [4.184, 5.686, 7.758], [2.284, 9.195, 11.026], [8.884, 2.545, 7.982], [4.571, 6.675, 5.361], [6.017, 2.934, 6.124], [1.333, 4.062, 6.365], [7.607, 1.042, 10.982], [3.514, 10.229, 11.326], [9.473, 7.476, 12.391], [3.586, 2.262, 11.739], [9.097, 10.41, 7.34], [3.664, 3.89, 11.463], [2.568, 8.235, 5.38], [1.218, 2.683, 15.134], [8.727, 3.839, 7.009], [0.818, 9.77, 11.485], [7.222, 1.026, 9.41], [7.56, 3.459, 5.92], [8.866, 6.178, 11.777], [10.188, 4.301, 6.372], [6.491, 4.865, 10.193], [1.618, 2.688, 5.53], [0.97, 7.788, 8.733], [1.186, 6.159, 9.118], [9.876, 3.325, 11.424], [4.386, 8.223, 7.457], [0.018, 2.523, 12.706], [6.209, 0.022, 7.376], [10.024, 0.66, 9.702], [0.701, 8.116, 7.198], [10.209, 9.089, 5.18], [0.392, 3.611, 10.134], [3.668, 6.705, 11.518], [6.171, 10.5, 5.746], [0.667, 1.459, 7.636], [8.581, 6.315, 10.154], [5.203, 6.644, 12.043], [3.966, 6.949, 9.923], [5.818, 1.536, 5.285], [7.659, 10.104, 5.17], [1.819, 3.884, 7.886], [4.148, 8.184, 5.834], [5.887, 1.155, 8.486], [1.2, 8.951, 5.894], [4.926, 4.071, 5.732], [9.696, 1.158, 8.226], [5.078, 9.391, 5.245], [5.184, 4.049, 12.089], [6.131, 5.326, 11.73], [1.77, 10.483, 5.906], [5.759, 2.565, 7.695], [1.698, 7.753, 21.034], [4.387, 2.446, 24.405], [0.386, 9.45, 22.817], [7.009, 9.022, 14.358], [2.285, 9.597, 19.055], [6.016, 9.368, 20.626], [7.053, 7.696, 23.303], [9.727, 7.896, 20.555], [4.389, 5.945, 24.404], [3.244, 0.697, 24.827], [9.0, 6.106, 19.093], [5.686, 7.695, 24.775], [7.293, 8.676, 19.057], [0.389, 5.948, 22.817], [5.637, 9.449, 22.819], [6.48, 2.699, 18.839], [0.434, 4.196, 24.772], [8.163, 2.446, 23.014], [8.165, 5.947, 23.012], [2.668, 3.973, 19.394], [4.538, 8.039, 20.284], [3.725, 1.326, 17.252], [3.753, 5.685, 20.042], [5.55, 6.153, 20.716], [9.418, 4.293, 20.852], [6.853, 0.656, 21.262], [8.493, 4.197, 24.825], [0.081, 5.957, 20.698], [5.634, 2.448, 22.818], [3.245, 7.697, 24.826], [3.844, 4.163, 17.696], [7.998, 4.332, 17.137], [0.384, 2.445, 22.814], [9.638, 2.445, 24.402], [3.242, 4.197, 24.83], [5.155, 0.378, 19.488], [5.684, 4.196, 24.774], [9.641, 9.446, 24.405], [9.747, 0.675, 20.218], [9.638, 5.945, 24.402], [0.437, 0.698, 24.774], [5.942, 0.987, 17.75], [1.802, 4.197, 23.301], [2.915, 9.448, 23.015], [0.16, 2.498, 20.683], [5.637, 5.946, 22.817], [6.878, 7.596, 21.257], [9.217, 2.755, 18.973], [1.488, 4.167, 21.198], [8.495, 0.698, 24.829], [4.389, 9.447, 24.404], [7.052, 0.697, 23.304], [5.534, 9.738, 16.704], [7.965, 4.275, 19.317], [5.142, 5.615, 17.229], [10.127, 9.378, 18.627], [2.912, 2.448, 23.016], [2.916, 5.946, 23.015], [5.69, 2.27, 20.664], [5.685, 0.698, 24.776], [1.801, 0.696, 23.3], [2.785, 7.336, 19.274], [7.777, 0.367, 17.77], [8.164, 9.447, 23.021], [1.804, 7.697, 23.301], [6.445, 6.938, 16.163], [8.495, 7.694, 24.829], [0.436, 7.698, 24.773], [7.051, 4.197, 23.301], [6.65, 4.206, 21.045], [9.531, 1.001, 18.139], [0.546, 9.605, 20.632], [4.208, 8.082, 14.77], [3.297, 5.7, 15.627], [8.879, 7.967, 18.674], [9.73, 4.818, 11.975], [1.52, 0.751, 21.255], [2.62, 7.356, 15.858], [2.718, 9.472, 16.235], [1.68, 7.415, 17.389], [6.37, 1.954, 15.928], [1.39, 5.761, 19.213], [10.186, 0.417, 14.402], [2.682, 7.899, 11.939], [3.587, 3.236, 15.454], [6.303, 5.643, 18.881], [7.432, 3.409, 15.734], [2.422, 0.102, 17.528], [6.061, 0.99, 11.67], [1.331, 7.504, 14.715], [10.163, 2.145, 14.535], [9.534, 8.497, 14.43], [3.907, 2.86, 20.411], [9.151, 2.146, 16.189], [4.139, 7.27, 17.596], [8.932, 7.807, 16.932], [8.477, 3.41, 14.247], [5.929, 4.442, 15.504], [1.338, 2.512, 19.075], [5.825, 8.461, 15.493]]}, "structure_after_r2SCAN": {"cell_angstrom": [10.5, 10.5, 30.0], "elements": "Si O Si O O Si Si O Si O O O O Si O Si O O O O Si O Si O O Si Si Si O O O O Si O O Si O O O Si O O O Si O Si O O O O O O O Si Si O O O O O O O Si Si Si O Si O O Si O O O Hf O O O Hf Hf O Hf O O O O O O O O O O Hf O O O Hf O O O Hf O O O O O Hf O O O Hf O Hf O Hf Hf O Hf O O O O O Hf Hf O Hf Hf O O O Hf O Hf Hf O O Hf O O O Hf O Hf Hf O O W O O W O O O O O O Sr O W W O O W Sr O O O O O O O W", "tags": "0000110001101111111110100001111010101101010011010100110011100000000011001221112122121221222111111121221122212212212212111222111122122112212221111111111111111111111111111111", "positions_angstrom": [[4.75, 7.036, 8.517], [2.42, 5.132, 5.772], [0.911, 1.338, 6.036], [9.968, 1.146, 5.267], [8.551, 2.354, 11.272], [7.424, 5.74, 9.191], [4.015, 5.354, 6.149], [6.361, 6.863, 8.727], [9.177, 10.267, 5.7], [10.136, 8.45, 9.524], [8.507, 10.123, 11.284], [8.077, 5.046, 7.87], [3.028, 5.316, 12.093], [4.491, 1.003, 11.084], [7.51, 5.623, 12.521], [9.942, 9.734, 10.522], [2.976, 4.112, 10.028], [2.01, 0.963, 16.88], [4.616, 1.043, 9.462], [2.132, 8.741, 9.435], [1.545, 4.522, 9.323], [4.184, 5.686, 7.758], [2.284, 9.198, 11.011], [8.884, 2.545, 7.982], [4.571, 6.675, 5.361], [6.017, 2.934, 6.124], [1.333, 4.062, 6.365], [7.618, 1.006, 10.983], [3.495, 10.24, 11.325], [9.621, 7.343, 12.416], [3.642, 2.274, 11.698], [9.097, 10.41, 7.34], [3.67, 3.902, 11.479], [2.568, 8.235, 5.38], [2.179, 2.855, 14.577], [8.727, 3.839, 7.009], [0.793, 9.709, 11.493], [7.225, 1.058, 9.414], [7.56, 3.459, 5.92], [8.925, 6.1, 11.776], [10.188, 4.301, 6.372], [6.48, 4.845, 10.196], [1.618, 2.688, 5.53], [0.97, 7.788, 8.733], [1.196, 6.168, 9.111], [9.972, 3.243, 11.346], [4.386, 8.223, 7.457], [0.438, 2.434, 12.392], [6.209, 0.022, 7.376], [10.045, 0.643, 9.694], [0.701, 8.116, 7.198], [10.209, 9.089, 5.18], [0.351, 3.599, 9.989], [3.698, 6.718, 11.508], [6.171, 10.5, 5.746], [0.667, 1.459, 7.636], [8.565, 6.304, 10.172], [5.242, 6.655, 12.006], [3.96, 6.973, 9.914], [5.818, 1.536, 5.285], [7.659, 10.104, 5.17], [1.819, 3.884, 7.886], [4.148, 8.184, 5.834], [5.887, 1.155, 8.486], [1.2, 8.951, 5.894], [4.926, 4.071, 5.732], [9.696, 1.158, 8.226], [5.078, 9.391, 5.245], [5.188, 4.073, 12.163], [6.159, 5.324, 11.736], [1.77, 10.483, 5.906], [5.759, 2.565, 7.695], [2.998, 7.796, 20.891], [5.713, 2.481, 24.241], [1.713, 9.485, 22.652], [7.99, 9.328, 14.307], [3.456, 9.801, 19.031], [7.336, 9.426, 20.452], [8.379, 7.731, 23.138], [11.047, 7.934, 20.338], [5.716, 5.98, 24.24], [4.57, 0.732, 24.663], [10.35, 6.132, 18.906], [7.012, 7.73, 24.61], [8.578, 8.695, 18.876], [1.715, 5.983, 22.652], [6.964, 9.484, 22.654], [7.85, 2.757, 18.71], [1.76, 4.231, 24.607], [9.489, 2.481, 22.849], [9.492, 5.982, 22.847], [4.018, 4.05, 19.229], [5.85, 8.119, 20.113], [4.96, 1.554, 17.154], [5.092, 5.785, 19.828], [6.877, 6.196, 20.571], [10.764, 4.308, 20.683], [8.213, 0.685, 21.094], [9.82, 4.232, 24.66], [1.394, 5.993, 20.521], [6.961, 2.483, 22.654], [4.572, 7.732, 24.662], [5.056, 4.341, 17.479], [9.18, 4.434, 16.98], [1.71, 2.48, 22.65], [10.965, 2.48, 24.237], [4.569, 4.232, 24.665], [6.412, 0.513, 19.409], [7.011, 4.23, 24.61], [10.968, 9.48, 24.241], [11.033, 0.751, 20.006], [10.964, 5.98, 24.238], [1.763, 0.732, 24.609], [7.111, 1.093, 17.615], [3.128, 4.232, 23.136], [4.242, 9.482, 22.85], [1.554, 2.493, 20.493], [6.964, 5.981, 22.653], [8.187, 7.647, 21.093], [10.681, 2.863, 18.721], [2.827, 4.173, 21.001], [9.822, 0.733, 24.665], [5.715, 9.482, 24.239], [8.378, 0.732, 23.139], [6.668, 9.784, 16.755], [9.328, 4.313, 19.145], [6.43, 5.751, 17.147], [11.32, 9.463, 18.415], [4.239, 2.482, 22.852], [4.242, 5.98, 22.85], [7.047, 2.329, 20.526], [7.012, 0.733, 24.612], [3.128, 0.731, 23.135], [4.078, 7.443, 19.153], [8.942, 0.437, 17.6], [9.49, 9.482, 22.856], [3.13, 7.732, 23.136], [7.58, 7.064, 15.934], [9.821, 7.729, 24.664], [1.762, 7.733, 24.608], [8.378, 4.232, 23.136], [8.02, 4.27, 20.894], [10.705, 1.061, 17.92], [1.801, 9.66, 20.449], [5.233, 8.337, 14.7], [4.121, 5.954, 15.43], [10.166, 7.999, 18.457], [9.776, 4.73, 11.888], [2.775, 0.804, 21.116], [3.677, 7.639, 15.822], [3.902, 9.717, 16.411], [2.832, 7.624, 17.419], [7.493, 2.038, 15.808], [2.721, 5.787, 19.064], [11.25, 0.449, 14.217], [2.69, 7.903, 11.92], [4.526, 3.545, 15.237], [7.635, 5.725, 18.742], [8.495, 3.525, 15.618], [3.568, 0.469, 17.592], [6.068, 0.959, 11.666], [2.346, 7.976, 14.761], [11.092, 2.174, 14.274], [10.48, 8.539, 14.17], [5.327, 3.082, 20.284], [10.234, 2.219, 15.974], [5.33, 7.366, 17.396], [10.137, 7.819, 16.722], [9.439, 3.52, 14.097], [6.985, 4.557, 15.432], [2.902, 2.352, 18.918], [6.873, 8.622, 15.425]]}, "run_times": ["melt and quench of 2 cells with the learned potential PET-MAD, 64 runs (172 atoms): 2,326 to 5,954 s each on 4 vCPUs (AMD EPYC, Intel Xeon).", "r²SCAN relaxation, 128 runs (172 atoms): 147 to 1,812 s each on 16 vCPUs (AMD EPYC, Intel Xeon).", "HSE06 single point, 4 runs (172 atoms): 486 to 867 s each on 16 vCPUs (AMD EPYC, Intel Xeon)."]}